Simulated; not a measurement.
{"formula": "TlCoVS3", "space_group": "P2_1/m", "property": "magnetic ordering temperature, exchange couplings and magnons", "method": {"name": "r²SCAN linear response, with a classical Monte Carlo", "program": "The DFT code and UppASD 6.0.2"}, "notes": ["The spins are turned slightly, with all the electrons free to relax, and the energy is mapped on E = −Σ J e·e over pairs of unit vectors, so a positive J favours parallel spins.", "The magnons are from linear spin-wave theory without anisotropy.", "The Curie–Weiss temperature is much rougher than an ordering temperature, and can have the wrong sign where couplings compete.", "A coupling's neighbours are the number of such pairs that an atom of its first site has, on average.", "An element's sites are numbered as they come in the structure.", "The values leave out spin–orbit coupling.", "The remaining notes are on the crystal's structure and ground state.", "r²SCAN's large moments can open a gap in a chalcogenide or pnictide of Fe, Co or Ni that is really a metal, as FeSe is, though a real gap may also be over twice as wide.", "r²SCAN can choose the wrong magnetic order, or give one to a crystal that really has none."], "caution": "Some of these results are doubtful; see the notes after them.", "values": {"neel_temperature_K": 202, "mean_field_temperature_K": 585, "curie_weiss_temperature_K": -950, "model_keeps_the_order": true, "magnon_bandwidth_meV": 238, "fastest_magnon_speed_km_per_s": 49, "slowest_magnon_speed_km_per_s": 6.1, "mean_spins_with_what_they_induce_μB": {"Co": 2.23, "V": 1.66}, "chief_couplings": [{"pair": "Co–Co", "distance_Å": 2.73, "neighbours": 2, "spins": "opposed", "J_meV": -58.6}, {"pair": "Co–Co", "distance_Å": 3.57, "neighbours": 2, "spins": "parallel", "J_meV": -26.3}, {"pair": "Co–Co", "distance_Å": 8.16, "neighbours": 2, "spins": "parallel", "J_meV": -0.8}, {"pair": "Co–V", "distance_Å": 2.8, "neighbours": 2, "spins": "opposed", "J_meV": -55.7}, {"pair": "Co–V", "distance_Å": 4.15, "neighbours": 1, "spins": "parallel", "J_meV": -29.9}, {"pair": "V–V", "distance_Å": 3.57, "neighbours": 2, "spins": "parallel", "J_meV": 17.7}, {"pair": "V–V", "distance_Å": 3.79, "neighbours": 2, "spins": "parallel", "J_meV": 4.3}, {"pair": "V–V", "distance_Å": 6.54, "neighbours": 2, "spins": "opposed", "J_meV": -12.2}]}, "structure": {"cell": {"a": 7.859, "b": 3.568, "c": 9.551, "beta": 112.79}, "sites": [["Tl", "2e", 0.0208, 0.25, 0.2314], ["Co", "2e", 0.4501, 0.25, 0.8825], ["V", "2e", 0.541, 0.25, 0.3409], ["S", "2e", 0.2464, 0.25, 0.6482], ["S", "2e", 0.3526, 0.25, 0.0769], ["S", "2e", 0.6538, 0.25, 0.6191]], "relaxed_in": "r²SCAN", "starting_structure": "a calculated one from the Alexandria database"}, "ground_state": {"method": "r²SCAN", "program": "dft", "energy_above_hull_meV_per_atom": 28, "magnetic_order": "antiferromagnetic"}, "notes_on_the_results": {"notes": ["In this calculation it is an insulator, with a gap of 0.39 eV. That is judged on a k-mesh, between whose points so narrow a gap may close. The moment on S1 (0.10 μB) counts as induced, and not as a spin. Induced moments are by Hirshfeld's partitioning.", "All of one atom's couplings add up to: Co +146, V +156 meV. In such a sum each counts as positive where it favours this order. The model fades them out between 7 and 14 Å, and each sum is of the faded ones, though the chief couplings are given whole. In the model, parallel spins lie 188 meV per spin above this order, with the structure held.", "In the model this order is stable against every small turn, so no spiral, canting or other order lies lower.", "In one direction its order has next to no stiffness, since its layers or chains are hardly coupled or since couplings cancel, and a lone layer or chain of such spins never quite orders. So the Monte Carlo's figure is only an estimate: the temperature at which the order spreads across the finite sample that was simulated, or across one of its layers. Whether and where the real crystal orders would depend on its anisotropy and on quantum fluctuations, which are left out.", "The response is on a k-mesh of 72 points, with a smearing of 0.05 eV.", "With the same couplings, quantum spins that all had one S would have mean-field and Curie–Weiss temperatures (S + 1)/S times as large as these classical ones. But the model's moments differ in size, and if the real spins do too, no such factor holds."]}, "run_times": {"this_property": ["r²SCAN single point (24 atoms, 36 k-points, spin-polarised, light settings): 10 s on 16 vCPUs (Intel Xeon).", "r²SCAN single point with exchange couplings (24 atoms, 72 k-points, spin-polarised): 7.0 min on 16 vCPUs (Intel Xeon).", "UppASD, classical Heisenberg Monte Carlo temperature scan with the model's ground state and spin waves (8 spins and 692 couplings per cell, supercells of some thousands of spins): 2.7 min on 2 vCPUs (AMD EPYC).", "Together these used 2.0 vCPU-hours."]}}